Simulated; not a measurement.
{"property": "hyperfine couplings of a paramagnetic defect, as ESR and ENDOR would see them", "host": "θ-Al₂O₃", "formula": "Al2O3", "defect": "Mg on a site of Al next to Mg on a site of Al", "symbol": "Mg_Al–Mg_Al", "charge": 1, "spin_S": "3/2", "lies_on": "site 1 of Al's 2 kinds (4 O at a mean 1.77 Å in the crystal) and site 2 of Al's 2 kinds (6 O at a mean 1.93 Å in the crystal)", "method": "Every coupling is calculated by DFT, and not measured, in the plane-wave PAW program VASP 6.6.1 (a patched build), with the tensors as in Szász, Hornos, Marsman and Gali (Phys. Rev. B 88, 075202). Each is under its method's name: the screened hybrid HSE06; DD-PBE0, an unscreened hybrid with a share of 1/ε∞ = 0.332 of exact exchange (with ε∞ from r²SCAN in our DFT code); the meta-GGA r²SCAN; or the GGA PBEsol. With less exact exchange a trapped carrier tends to spread further. The cell has 190 sites, on r²SCAN's lattice from our DFT code, with the Γ point alone, a cutoff of 405 eV and the PAW files Al_GW, Mg_pv and O. The starting structure and the spin came from an earlier search over sites, shapes and spins, in r²SCAN and HSE06 in our DFT code. HSE06 relaxed it at that spin, aiming at forces under 0.05 eV/Å. Each method was then made self-consistent at that one structure and spin, from HSE06's orbitals. The contact term includes VASP's perturbative term for the core's polarisation at O, which VASP finds with a GGA's potential in every method. It leaves out the frozen core's polarisation at Al and Mg. No zero-field splitting is given, since this method can't give one for spins on heavier atoms or on separate anions. The calculation is scalar-relativistic, with no spin–orbit coupling, and so has no g shift and no orbital term. It has no vibrations either. Nuclear spins, moments and abundances are from EasySpin's table, after Stone (IAEA INDC(NDS)-0658 and 0650).", "lab_check": "For nuclei other than transition-metal guests' own, the method passed its check against 73 measured couplings of 45 centres: HSE06's median error in a coupling's size was 7%, with 65 within 30%. DD-PBE0's was 7%, r²SCAN's 10% and PBEsol's 19%. HSE06's median error in 16 measured quadrupole couplings' sizes was 8%, and 58 of 71 centres had the point group of their source's model. Signs weren't checked, and many of the measured values were read from abstracts or from others' tables. Another 8 measured centres have no finished calculation.", "known_error": "In tests in HSE06 on a few centres, the largest coupling of the atom with the most spin changed by up to 7% in a cell twice as large (5 centres, in SiC, AlN, Si₃N₄ and HfO₂), by up to 3% with a higher cutoff and finer grids (9 centres), and by under 1% when relaxed further (10). In the first two of those tests, weaker couplings changed by up to 11% and 6%. All of those were at the Γ point. For five more centres in smaller cells of InGaZnO₄, In₂O₃ and ZnO, three of them at a mean-value point, the higher cutoff and finer grids changed none by over 4%. In narrower gaps the spin reaches further, and the errors are larger: for Se⁺ in Si, in PBEsol, 512 sites on a mesh changed the nearest Si's coupling by about 20%, and a weaker one by over a factor of two. Each PAW file was tested on a few small radicals or free ions, against all-electron X2C in PySCF in the same functional, with the coupling's operator by our own code. Each isotope below has VASP's error in a for the worst test with s-like spin, and for the worst with pure p or d spin, whose a comes from polarisation alone, where there was such a test. Those errors are percentages of the all-electron HSE06 value, and a positive one lies on the side away from zero. With p or d spin, much of r²SCAN's and PBEsol's difference from HSE06 in a is this error in the core's treatment, so b and the atoms' spins compare the functionals more fairly. The field gradients weren't tested in that way. Quadrupole couplings of B, Zn, Ga, Ge and In may be somewhat off. Searching 61 defects again, with three times the random moves, found a lower state at 7 of their 183 stable charges (4%).", "definitions": "Couplings are for H = S·A·I, with the state's whole spin S, and include the sign of the isotope's magnetic moment. The isotropic part a is the contact term. The axial part b is half of the dipolar principal value of largest size, so an axial tensor has a + 2b along its axis and a − b across it. At g = 2, 28.0 MHz splits a line by 1 mT. Vzz is the electric field gradient's principal value of largest size, and η is |Vxx − Vyy|/|Vzz|. In the methods other than HSE06, b and Vzz are from the principal values whose axes lie nearest to HSE06's. An atom's spin is the net spin, in electrons, of all the space that is nearer to it than to any other atom, so a vacancy's is shared among its neighbours. The parts by angular momentum are those within its PAW sphere, which misses much of a diffuse orbital and can take in some of a neighbour's. Places are in Å from the defect's middle. They and the axes are in the Cartesian frame of the primitive cell below. A small v is a vacancy.", "notes": ["The quadrupole coupling of Al may be somewhat too small, through its PAW file."], "structure_in_HSE06": {"in_words": "One Mg lies on a 6-fold site of Al, with 6 O at 1.96 to 2.12 Å. One Mg lies on a 4-fold site of Al, with 4 O at 1.85 to 1.93 Å. Those two atoms are 3.41 Å apart.", "atoms_as_element_x_y_z_spin": ["Mg 0.00 -0.75 -1.53 0.00", "Mg 0.00 0.75 1.53 -0.01", "O -1.36 0.76 2.78 0.00", "O -0.29 0.91 -0.35 0.85", "O 1.05 -0.84 1.83 0.66", "O 1.04 2.35 1.89 0.63", "O 1.88 -0.68 -0.99 0.06", "O -0.37 -2.25 -0.25 0.02", "O -1.94 -0.68 -2.12 0.01", "O 0.11 -2.28 -2.87 0.00", "O 0.12 0.88 -2.88 0.00", "O 0.51 2.21 4.14 0.29", "O 0.51 -0.69 4.15 0.24"]}, "spin_on_all_atoms_by_element": {"HSE06": {"Al": -0.04, "Mg": -0.01, "O": 3.06}, "DD-PBE0": {"Al": -0.05, "Mg": -0.01, "O": 3.06}, "r²SCAN": {"Al": -0.05, "Mg": -0.01, "O": 3.06}, "PBEsol": {"Al": -0.03, "Mg": -0.01, "O": 3.04}}, "isotopes": {"²⁵Mg": {"I": "5/2", "γ/2π_MHz/T": -2.608, "Q_barn": 0.199, "natural_abundance_percent": 10.0, "tests_on_radicals": {"with s-like spin": {"all_electron_a_in_HSE06_MHz": -177, "VASP's_error_percent": {"HSE06": 0, "r²SCAN": -6, "PBEsol": 0}}, "VASP's_error_in_b_in_HSE06_percent": 1}}, "¹⁷O": {"I": "5/2", "γ/2π_MHz/T": -5.774, "Q_barn": -0.0256, "natural_abundance_percent": 0.038, "tests_on_radicals": {"with s-like spin": {"all_electron_a_in_HSE06_MHz": -275, "VASP's_error_percent": {"HSE06": 3, "r²SCAN": 15, "PBEsol": 6}}, "with pure p spin": {"all_electron_a_in_HSE06_MHz": -58.8, "VASP's_error_percent": {"HSE06": 5, "r²SCAN": 69, "PBEsol": 19}}, "VASP's_error_in_b_in_HSE06_percent": 2}}, "²⁷Al": {"I": "5/2", "γ/2π_MHz/T": 11.103, "Q_barn": 0.1466, "natural_abundance_percent": 100.0, "tests_on_radicals": {"with s-like spin": {"all_electron_a_in_HSE06_MHz": 640, "VASP's_error_percent": {"HSE06": -1, "r²SCAN": -5, "PBEsol": 0}}, "with pure p spin": {"all_electron_a_in_HSE06_MHz": -118, "VASP's_error_percent": {"HSE06": 4, "r²SCAN": 11, "PBEsol": -4}}, "VASP's_error_in_b_in_HSE06_percent": 0}}}, "about_the_shells": "No symmetry was imposed on the runs. The approximate point group has those of the crystal's operations that keep the nearby atoms within 0.07 Å (0.2 Å in a flexible network, if its bonds match), and the main spins and their couplings within 15%, in HSE06 or on a mesh if one was run. Spins and tensors are averaged over it, since the supercell and its k-point often have less symmetry than the defect. Where they split like nuclei by more than that, the group found is too low. A shell is the nuclei of one element that lie about as far from the defect's middle and whose principal values match within about 5% of the largest, by symmetry or by chance. Its values are their mean, and its place, neighbours and axis are those of one of them. Only the defect's own atoms, those with the most spin and the most strongly coupled are given, and none that lies nearly as close to the defect's image in the next cell. The values are for one frozen structure, whose spin can be gathered on fewer atoms than ESR finds. A real centre that hops or tunnels between like distortions shows their average, and one on another of the host's sites may differ.", "approximate_point_group": "C1", "shells": [{"nucleus": "²⁵Mg", "count": 1, "role": "the defect's own", "place_Å": "0.00 0.75 1.53", "from_the_nearest_atom_with_the_most_spin_Å": 1.91, "neighbours": "4 O at 1.85 to 1.93 Å", "spin_on_each_atom": {"HSE06": -0.008, "DD-PBE0": -0.009, "r²SCAN": -0.009, "PBEsol": -0.005}, "spin_in_its_sphere_in_HSE06": {"s": -0.004, "p": -0.004}, "isotropic_a_MHz": {"HSE06": 3.11, "DD-PBE0": 3.31, "r²SCAN": 2.83, "PBEsol": 2.42}, "axial_b_MHz": {"HSE06": -0.07, "DD-PBE0": -0.07, "r²SCAN": -0.06, "PBEsol": -0.04}, "principal_values_in_HSE06_MHz": [3.22, 3.14, 2.97], "axis_of_b_in_HSE06": "-0.10 -0.13 0.99", "quadrupole_coupling_eQVzz/h_MHz": {"HSE06": -11.0, "DD-PBE0": -11.2, "r²SCAN": -10.8, "PBEsol": -10.3}, "η_in_HSE06": 0.42}, {"nucleus": "²⁵Mg", "count": 1, "role": "the defect's own", "place_Å": "0.00 -0.75 -1.53", "from_the_nearest_atom_with_the_most_spin_Å": 2.06, "neighbours": "6 O at 1.96 to 2.12 Å", "spin_on_each_atom": {"HSE06": -0.004, "DD-PBE0": -0.004, "r²SCAN": -0.004, "PBEsol": -0.003}, "spin_in_its_sphere_in_HSE06": {"s": -0.001, "p": -0.001, "d": -0.001}, "isotropic_a_MHz": {"HSE06": 0.74, "DD-PBE0": 0.73, "r²SCAN": 0.73, "PBEsol": 0.71}, "axial_b_MHz": {"HSE06": -0.11, "DD-PBE0": -0.11, "r²SCAN": -0.08, "PBEsol": -0.08}, "principal_values_in_HSE06_MHz": [0.88, 0.82, 0.53], "axis_of_b_in_HSE06": "-0.02 0.75 0.66", "quadrupole_coupling_eQVzz/h_MHz": {"HSE06": 6.35, "DD-PBE0": 6.46, "r²SCAN": 6.0, "PBEsol": 5.46}, "η_in_HSE06": 0.84}, {"nucleus": "¹⁷O", "count": 1, "role": "the one with the most spin in HSE06", "place_Å": "-0.29 0.91 -0.35", "neighbours": "1 Al at 1.88 Å and 2 Mg at 1.91 to 2.06 Å", "spin_on_each_atom": {"HSE06": 0.854, "DD-PBE0": 0.888, "r²SCAN": 0.762, "PBEsol": 0.607}, "spin_in_its_sphere_in_HSE06": {"s": 0.012, "p": 0.679}, "isotropic_a_MHz": {"HSE06": -15.0, "DD-PBE0": -17.2, "r²SCAN": -29.5, "PBEsol": -7.03}, "core's_part_of_a_in_HSE06_MHz": 35.5, "axial_b_MHz": {"HSE06": -42.2, "DD-PBE0": -43.7, "r²SCAN": -37.9, "PBEsol": -28.5}, "principal_values_in_HSE06_MHz": [-99.4, 27.4, 27.0], "axis_of_b_in_HSE06": "1.00 -0.05 -0.02", "quadrupole_coupling_eQVzz/h_MHz": {"HSE06": -15.3, "DD-PBE0": -15.9, "r²SCAN": -13.5, "PBEsol": -9.68}, "η_in_HSE06": 0.17}, {"nucleus": "¹⁷O", "count": 1, "place_Å": "1.05 -0.84 1.83", "from_the_nearest_atom_with_the_most_spin_Å": 3.1, "neighbours": "2 Al at 1.82 to 1.92 Å and 1 Mg at 1.93 Å", "spin_on_each_atom": {"HSE06": 0.658, "DD-PBE0": 0.713, "r²SCAN": 0.559, "PBEsol": 0.469}, "spin_in_its_sphere_in_HSE06": {"s": 0.012, "p": 0.552}, "isotropic_a_MHz": {"HSE06": -18.4, "DD-PBE0": -21.5, "r²SCAN": -26.3, "PBEsol": -8.46}, "core's_part_of_a_in_HSE06_MHz": 29.5, "axial_b_MHz": {"HSE06": -35.0, "DD-PBE0": -37.8, "r²SCAN": -29.9, "PBEsol": -24.4}, "principal_values_in_HSE06_MHz": [-88.5, 16.8, 16.5], "axis_of_b_in_HSE06": "-0.26 0.02 0.97", "quadrupole_coupling_eQVzz/h_MHz": {"HSE06": -10.4, "DD-PBE0": -11.6, "r²SCAN": -8.25, "PBEsol": -6.12}, "η_in_HSE06": 0.33}, {"nucleus": "¹⁷O", "count": 1, "place_Å": "1.04 2.35 1.89", "from_the_nearest_atom_with_the_most_spin_Å": 2.97, "neighbours": "2 Al at 1.82 to 1.92 Å and 1 Mg at 1.93 Å", "spin_on_each_atom": {"HSE06": 0.626, "DD-PBE0": 0.67, "r²SCAN": 0.553, "PBEsol": 0.478}, "spin_in_its_sphere_in_HSE06": {"s": 0.012, "p": 0.525}, "isotropic_a_MHz": {"HSE06": -21.2, "DD-PBE0": -24.4, "r²SCAN": -28.6, "PBEsol": -10.8}, "core's_part_of_a_in_HSE06_MHz": 28.1, "axial_b_MHz": {"HSE06": -33.4, "DD-PBE0": -35.7, "r²SCAN": -29.7, "PBEsol": -24.9}, "principal_values_in_HSE06_MHz": [-88.0, 12.4, 12.1], "axis_of_b_in_HSE06": "-0.27 -0.01 0.96", "quadrupole_coupling_eQVzz/h_MHz": {"HSE06": -9.79, "DD-PBE0": -10.7, "r²SCAN": -8.18, "PBEsol": -6.36}, "η_in_HSE06": 0.36}, {"nucleus": "¹⁷O", "count": 1, "place_Å": "0.51 2.21 4.14", "from_the_nearest_atom_with_the_most_spin_Å": 4.74, "neighbours": "3 Al at 1.79 to 1.97 Å", "spin_on_each_atom": {"HSE06": 0.293, "DD-PBE0": 0.276, "r²SCAN": 0.283, "PBEsol": 0.265}, "spin_in_its_sphere_in_HSE06": {"s": 0.009, "p": 0.255}, "isotropic_a_MHz": {"HSE06": -18.6, "DD-PBE0": -20.4, "r²SCAN": -20.4, "PBEsol": -11.1}, "core's_part_of_a_in_HSE06_MHz": 13.9, "axial_b_MHz": {"HSE06": -16.6, "DD-PBE0": -15.9, "r²SCAN": -15.9, "PBEsol": -14.3}, "principal_values_in_HSE06_MHz": [-51.9, -2.02, -1.96], "axis_of_b_in_HSE06": "-0.24 -0.03 0.97", "quadrupole_coupling_eQVzz/h_MHz": {"HSE06": -2.29, "DD-PBE0": -2.03, "r²SCAN": -2.0, "PBEsol": -1.46}, "η_in_HSE06": 0.32}, {"nucleus": "¹⁷O", "count": 1, "place_Å": "0.51 -0.69 4.15", "from_the_nearest_atom_with_the_most_spin_Å": 4.84, "neighbours": "3 Al at 1.78 to 1.96 Å", "spin_on_each_atom": {"HSE06": 0.237, "DD-PBE0": 0.215, "r²SCAN": 0.234, "PBEsol": 0.222}, "spin_in_its_sphere_in_HSE06": {"s": 0.007, "p": 0.208}, "isotropic_a_MHz": {"HSE06": -14.9, "DD-PBE0": -16.2, "r²SCAN": -16.3, "PBEsol": -8.82}, "core's_part_of_a_in_HSE06_MHz": 11.3, "axial_b_MHz": {"HSE06": -13.6, "DD-PBE0": -12.6, "r²SCAN": -13.2, "PBEsol": -11.9}, "principal_values_in_HSE06_MHz": [-42.0, -1.38, -1.3], "axis_of_b_in_HSE06": "-0.24 0.03 0.97", "quadrupole_coupling_eQVzz/h_MHz": {"HSE06": -1.26, "DD-PBE0": -0.94, "r²SCAN": -1.09, "PBEsol": -0.71}, "η_in_HSE06": 0.65}, {"nucleus": "²⁷Al", "count": 1, "place_Å": "0.00 2.30 -1.58", "from_the_nearest_atom_with_the_most_spin_Å": 1.88, "neighbours": "6 O at 1.88 to 1.93 Å", "spin_on_each_atom": {"HSE06": -0.006, "DD-PBE0": -0.006, "r²SCAN": -0.007, "PBEsol": -0.005}, "spin_in_its_sphere_in_HSE06": {"s": -0.002, "p": -0.005, "d": -0.002}, "isotropic_a_MHz": {"HSE06": -6.8, "DD-PBE0": -6.9, "r²SCAN": -6.66, "PBEsol": -5.83}, "axial_b_MHz": {"HSE06": 0.45, "DD-PBE0": 0.47, "r²SCAN": 0.35, "PBEsol": 0.3}, "principal_values_in_HSE06_MHz": [-7.39, -7.11, -5.9], "axis_of_b_in_HSE06": "-0.06 -0.69 0.72", "quadrupole_coupling_eQVzz/h_MHz": {"HSE06": 2.06, "DD-PBE0": 2.06, "r²SCAN": 2.05, "PBEsol": 2.44}, "η_in_HSE06": 0.48}], "agreement_between_methods": {"about": "Each is against HSE06. The overlap is 1 − Σ|s − s′|/Σ(|s| + |s′|) over all atoms, and is 1 where their spins are the same. The counts and the mean are over the shells above that have a principal value of 5 MHz or more in HSE06, and the mean is of the changes' sizes, in the principal value whose axis lies nearest to that of HSE06's largest.", "DD-PBE0": {"overlap_of_the_atoms'_spins": 0.96, "shells_with_the_same_sign_of_a": "6 of 6", "same_strongest_shell": true, "mean_change_in_the_largest_principal_value_percent": 5}, "r²SCAN": {"overlap_of_the_atoms'_spins": 0.91, "shells_with_the_same_sign_of_a": "6 of 6", "same_strongest_shell": true, "mean_change_in_the_largest_principal_value_percent": 2}, "PBEsol": {"overlap_of_the_atoms'_spins": 0.8, "shells_with_the_same_sign_of_a": "6 of 6", "same_strongest_shell": true, "mean_change_in_the_largest_principal_value_percent": 27}}, "host_crystal": {"space_group": "C2/m", "primitive_cell_Å": ["0.0000 2.9100 0.0000", "-1.3533 0.0000 5.4554", "5.9045 -1.4550 -0.0128"], "supercell_matrix": [[4, -1, 0], [1, -1, -2], [3, 2, 1]], "nearest_image_Å": 12.9}, "run_times": ["a rough start in PBEsol or PBEsol+U, an HSE06 relaxation, and the couplings in HSE06 and then in the three other methods, in VASP (190 atoms): 4,277 s on 16 vCPUs (Intel Xeon)."]}